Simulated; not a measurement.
{"formula": "BaZn2(PO4)2", "space_group": "P2_1/c", "property": "point defect", "of": {"defect": "F on O's site", "site": ["O", "4e", 0.4446, 0.6462, 0.6237]}, "method": {"name": "HSE06 supercell at one k-point, with the atoms held where r²SCAN left them after a search in PBEsol, and corrected for its size", "program": "VASP 6.6.1, with our DFT code for the band gap and the permittivities, and pydefect 0.10.1 for the correction", "known_error": "Twenty donors' levels were 0.13 eV from measured ones on average, but the eight deeper than 0.1 eV were 0.3 off and the worst 1.2."}, "notes": ["Only the nearest neighbours are listed, so longer bonds may be left out.", "The remaining notes are on the crystal's structure and ground state.", "The gap in r²SCAN is typically 20 to 30% too narrow, by our tests."], "caution": "Some of these results are doubtful; see the notes after them.", "structure": {"cell": {"a": 8.594, "b": 9.773, "c": 9.141, "beta": 91.41}, "sites": [["Ba", "4e", 0.2466, 0.0843, 0.1041], ["Zn", "4e", 0.085, 0.6814, 0.0586], ["Zn", "4e", 0.4271, 0.0745, 0.7102], ["P", "4e", 0.0578, 0.0888, 0.742], ["P", "4e", 0.4528, 0.7029, 0.0734], ["O", "4e", 0.0058, 0.0513, 0.3076], ["O", "4e", 0.045, 0.6328, 0.6294], ["O", "4e", 0.0521, 0.1921, 0.6159], ["O", "4e", 0.226, 0.0799, 0.8042], ["O", "4e", 0.297, 0.6528, 0.0096], ["O", "4e", 0.4216, 0.1933, 0.5443], ["O", "4e", 0.4446, 0.6462, 0.6237], ["O", "4e", 0.4947, 0.1111, 0.2962]], "relaxed_in": "r²SCAN", "starting_structure": "a measured one from the Crystallography Open Database"}, "values": {"host_band_gap_eV": 6.11, "stable_charges": [1, -1], "transition_levels": [{"charges": "+1/-1", "above_valence_band_eV": 4.16, "below_conduction_band_eV": 1.95}]}, "ground_state": {"method": "r²SCAN", "program": "our DFT code", "energy_above_hull_meV_per_atom": 0, "magnetic_order": "none"}, "notes_on_the_results": {"notes": ["Charges from +1 to −1 were calculated, in a supercell of 104 atoms whose images lie 12.4 Å apart. There, at one mean-value k-point, away from Γ, VASP relaxed 13 defect structures with PBEsol, and then, with r²SCAN, the best at each charge that the defect held. A relaxation stops, often at its first step in the second functional, once it is predicted to gain under 4 meV more in the first or 8 meV in the second, and that gain is counted. One that runs out of steps may have up to 50 meV left. The size correction (after Kumagai and Oba) uses a static permittivity of 6.7 to 7.2 by axis. Of three sites it is on the one that is lowest at a charge of +1, by 0.17 and 0.23 eV in PBEsol. Its other charges were started only there, and on another site its levels may differ. Of the eight sites that O has, only three were calculated.", "VASP then ran HSE06 on three of the defect's structures and on the perfect cell, with the atoms held. Those are the states that were stable in r²SCAN or might become so, and the hybrid hasn't tested any other charge. The valence-band top is the perfect cell's highest level, moved by r²SCAN's step from its k-point to the true top, and the gap of 6.1 eV is HSE06's by our DFT code.", "As the Fermi level rises through the gap, the defect's charge goes from +1 to −1. (+1/−1) lies 4.16 eV above the valence-band top and 1.95 eV below the conduction-band bottom. It takes more than one electron at once (negative U), and there the charge 0 lies 1.35 eV higher.", "Counting from the valence-band top, the study from r²SCAN's energies, in the same gap, has (+1/−1) at 3.99 eV.", "At a charge of +1, it has 1 P at 1.60 Å, where O had 1 P at 1.55 Å and 1 Zn at 1.98 Å (of which 1 Zn is now 2.62 Å away). At a charge of −1, it has 1 Zn at 2.08 Å and 2 Ba at 2.53 to 2.62 Å, where O had 1 P at 1.55 Å and 1 Zn at 1.98 Å (of which 1 P is now 3.05 Å away), and lies 1.2 Å off the site, and one O atom has moved 1.1 Å towards the defect's site.", "HSE06 often makes so wide a gap too narrow, by a few tenths of an eV or, in the widest, by over 2 eV, so levels may lie further from one edge or both than is given, and one just inside the true gap may be missed."]}, "run_times": {"this_property": ["Our DFT code, r²SCAN single point (52 atoms, 16 k-points): 14 s on 16 vCPUs (AMD EPYC).", "Our DFT code, HSE06 single point (52 atoms, 8 k-points): 2.9 min on 32 vCPUs (AMD EPYC).", "Our DFT code, r²SCAN single point with band energies (52 atoms, 36 k-points, bands at 4 k-points): 22 s on 16 vCPUs (AMD EPYC).", "Our DFT code, r²SCAN DFPT Γ-point phonons, permittivity and Born charges with their ground state (52 atoms, 16 k-points, further k-points of its own for the field's response): 4.6 min on 16 vCPUs (AMD EPYC).", "pydefect, finite-size charge corrections, 14 runs: 2 to 3 s each on 4 vCPUs (AMD EPYC), summing to 30 s.", "Its runs, timed or not, include those on the perfect crystal, and the semilocal search for the defect's structures."]}}